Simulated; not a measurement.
{"formula": "BaAl2O(BO3)2", "space_group": "R32", "property": "point defect", "of": {"defect": "Al on B's site"}, "method": {"name": "r²SCAN supercell at one k-point, searched from several starting structures in PBEsol, corrected for its size, and set against HSE06's band edges", "program": "VASP 6.6.1, with our DFT code for the band edges and the permittivity, and pydefect 0.10.1 for the correction", "known_error": "This sort of defect wasn't checked systematically, but donors' levels deeper than 0.1 eV were 0.4 eV from measured ones on average, and anion vacancies' 0.6 eV; formation energies were 0.5 eV off for Schottky and Frenkel pairs, nearly all in halides, and a like calculation of neutral oxygen vacancies was 0.8 eV off."}, "notes": ["Charges from +2 to −2 were calculated, in a supercell of 48 atoms whose images lie 10.0 Å apart. There, at one mean-value k-point, away from Γ, VASP relaxed 15 defect structures with PBEsol, and then, with r²SCAN, the best at each charge that the defect held. A relaxation stops, often at its first step in the second functional, once it is predicted to gain under 4 meV more in the first or 8 meV in the second, and that gain is counted. One that runs out of steps may have up to 50 meV left. The size correction (after Kumagai and Oba) uses a static permittivity of 4.9 to 6.2 by axis.", "An electron that might trap itself beside it wasn't sought. Only the nearest neighbours are listed, so longer bonds may be left out.", "The remaining notes are on the crystal's structure and ground state.", "The gap in r²SCAN is typically 20 to 30% too narrow, by our tests."], "caution": "Some of these results are doubtful; see the notes after them.", "values": {"stable_charges": null, "transition_levels": null, "formation_energy_with_fermi_level_at_valence_band_top_eV": null, "formation_energy_with_fermi_level_in_mid_gap_eV": null}, "structure": {"cell": {"a": 5.022, "c": 24.519}, "sites": [["Ba", "3a", 0, 0, 0], ["Al", "6c", 0, 0, 0.4315], ["B", "6c", 0, 0, 0.2632], ["O", "3b", 0, 0, 0.5], ["O", "18f", 0.0269, 0.5748, 0.9328]], "relaxed_in": "r²SCAN", "starting_structure": "a calculated one from the Materials Project"}, "ground_state": {"method": "r²SCAN", "program": "our DFT code", "energy_above_hull_meV_per_atom": 18, "magnetic_order": "none"}, "notes_on_the_results": {"notes": ["The band edges are HSE06's, by our DFT code, 6.4 eV apart. Aligned by the mean electrostatic potential, HSE06's valence-band top lies 0.82 eV below r²SCAN's, and its conduction-band bottom 0.31 eV above r²SCAN's, whose gap is 5.26 eV with the supercell's settings. Unless it is said below, a deep level stays put while those edges move, so its depth changes by that edge's shift.", "The defect's levels aren't settled, since at a charge of +2 the whole cell rearranged. Started from the same rearrangement, the perfect supercell gains nothing that matters in PBEsol, so the rearrangement is the defect's own, and reaches too far for this cell.", "The study goes on without counting those runs of the defect, so none of the numbers below is settled. That leaves no calculated state at a charge of +2, though one there may be stable. It may lie far lower, so any formation energy below may be far too high, and any charge beyond those that were calculated is a guess. As the Fermi level rises through the gap, the defect's charge goes from 0 to −1. (0/−1) lies 5.22 eV above the valence-band top and 1.17 eV below the conduction-band bottom.", "At a charge of 0, it has 3 O at 1.68 Å, where B had 3 O at 1.37 Å. At a charge of −1, with one unpaired electron and 48% of the atoms' spin on one Al, it has 3 O at 1.75 Å, where B had 3 O at 1.37 Å, and lies 0.7 Å off the site.", "Formation energy, not settled: 2.04 eV with the Fermi level in mid-gap (2.04 eV at the valence-band top and 0.88 eV at the conduction-band bottom), under the conditions of growth that favour the defect most, with chemical potentials, counted from the elements at 0 K, of −1.73 eV for Al and −0.15 eV for B, in equilibrium with solid Al₂O₃ from the Materials Project, solid Ba₇Al₆₄O₁₀₃ from the Materials Project and solid Ba₆Al₄(B₆O₁₃)(B₆O₁₄)(BO₃)₂. These energies put the crystal 18 meV per atom above its competing phases of other formulas, which is within the functional's error, so it is taken as level with them, which narrows the chemical potentials' range or fixes them.", "At a charge of −1 the defect can capture a hole from the valence-band top, which frees 5.22 eV. Its luminescence isn't settled, since its levels aren't, so these numbers are only for information. The atoms then move, by 12.4 amu^½ Å in mass-weighted distance, and give 1.85 eV to phonons, so the emission peaks at 3.36 eV. Of that relaxation, 0.49 eV is the correction for the cell's size, mostly for the ions' polarisation beyond it. The motion and its forces are only those within the cell. By the forces that set off that motion, the phonons' mean energy is 51 meV, and so the Huang–Rhys factor is 36. That makes the band 0.73 eV wide at half its height in the cold, and 0.83 eV at 300 K. The two states' parabolas cross 1.5 eV up, which is the classical barrier to capture without light. Any error in HSE06's gap passes into these energies.", "At a charge of +2 at least one starting structure didn't settle, or rearranged the whole cell, and is left out. Not every starting structure settled in the search for a distortion that traps a hole at a charge of 0, so a lower state at a charge of +1 may have been missed.", "These further numbers aren't settled. A state at a charge of +2 isn't counted, since the whole cell rearranged. If it is counted, then by r²SCAN's own states, at +2, 0, −1 and −2, (+2/0) lies 0.42 eV above the valence-band top."]}, "run_times": {"this_property": ["Our DFT code, r²SCAN single point (12 atoms, 64 k-points): 7 s on 4 vCPUs (AMD EPYC).", "Our DFT code, HSE06 single point with band energies (12 atoms, 32 k-points, bands at 1 k-point): 22 s on 16 vCPUs (AMD EPYC).", "Our DFT code, r²SCAN single point with band energies (12 atoms, 108 k-points, bands at 4 k-points): 10 s on 4 vCPUs (AMD EPYC).", "Our DFT code, r²SCAN DFPT Γ-point phonons, permittivity and Born charges with their ground state (12 atoms, 64 k-points, further k-points of its own for the field's response): 19 s on 16 vCPUs (AMD EPYC).", "pydefect, finite-size charge corrections, 19 runs: 2 to 3 s each on 4 vCPUs, summing to 50 s.", "Its runs, timed or not, include those on the perfect crystal, and any on an element, but not those behind its hull of competing phases."]}}